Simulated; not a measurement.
{"formula": "Sc3TiFe8", "space_group": "R3m", "property": "magnetic moments under pressure", "method": {"name": "r²SCAN, from cells of slightly less and more volume with the shape and atoms relaxed, at 0 K", "program": "dft", "known_error": "In our tests of r²SCAN on three strongly magnetic metals, the net moment's fall with pressure was within 12% of the measured one in two of them, but three times too small in YFe₂, and in 29 crystals whose d ln m/d ln V was 1 or more, another meta-GGA found no magnetic order in half, and typically differed by a factor of two in the rest."}, "notes": ["The remaining notes are on the crystal's structure and ground state.", "r²SCAN can give a metal moments that are too large, or that the real one lacks, and can choose the wrong order."], "values": {"log_moment_slope_with_log_volume": 0.85, "hydrostatic_bulk_modulus_GPa": 135}, "structure": {"cell": {"a": 4.947, "c": 24.233}, "sites": [["Sc", "3a", 0, 0, 0], ["Sc", "3a", 0, 0, 0.1255], ["Sc", "3a", 0, 0, 0.5013], ["Ti", "3a", 0, 0, 0.6258], ["Fe", "3a", 0, 0, 0.313], ["Fe", "3a", 0, 0, 0.8131], ["Fe", "9b", 0.1662, 0.8338, 0.8973], ["Fe", "9b", 0.1669, 0.8331, 0.3954]], "relaxed_in": "r²SCAN", "starting_structure": "a calculated one from the Alexandria database"}, "ground_state": {"method": "r²SCAN", "program": "dft", "energy_above_hull_meV_per_atom": 0, "magnetic_order": "ferrimagnetic"}, "notes_on_the_results": {"notes": ["With 2% less and more volume (steps of 0.02 in ln V), and the shape and atoms relaxed, in the same magnetic order, the pressure changes by +2.83 and −2.57 GPa, which is a bulk modulus of 135 GPa. Each 1% of volume changes a by 0.34% and c by 0.33%.", "The integral of the spin density's size, which is 2.24 μB per atom, changes by −1.72% when squeezed and by +1.68% when stretched, so d ln m/d ln V is 0.85. The net moment changes by −0.031 and +0.049 μB per formula unit."]}, "run_times": {"this_property": ["r²SCAN relaxation in a fixed cell, 5 runs (12 atoms, 500 k-points, spin-polarised): from 24 s (1 step) to 45 s (3 steps) on 16 vCPUs (AMD EPYC), summing to 2.7 min."]}}